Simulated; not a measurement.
{"material": "amorphous SiO₂/largely crystalline HfO₂ with an oxide layer of 75% Sm and 25% Ga", "family": "dipole layers between amorphous silica and largely crystalline hafnia", "design": {"dopant": "Sm", "codopant": "Ga", "share": 25}, "added_cations_1e14_per_cm2": {"Ga": 1.81, "Sm": 5.44}, "method": "Learned potentials made this structure. NEP89 quenched the two films, and PET-MAD relaxed them, and then, with every mass set to 25 u, melted the middle of the stack at 5000 K, held it at 3200 K for 4.5 ps, cooled it to 1400 K in 9 ps and then to 100 K, and relaxed it. r²SCAN in our DFT code at 500 eV (PAW, Γ point, dipole correction) then relaxed it for up to 12 steps, towards 0.12 eV/Å. Atoms tagged 0 stayed where the potentials put them, and those tagged 2 moved as one body. The undoped stacks' and crystalline oxides' values were calculated beforehand in our DFT code, with the same PAW files. A threshold shift is the vacuum step of a blank, which is the same stack with a layer of HfO₂, less this stack's. The learned potential is poor for open 4f shells, so it melted Y in place of Sm, and only the DFT relaxation tells the two apart. There Sm is trivalent, with its 4f electrons held in the core, so their levels are left out of the gap.", "check_against_measurements": "This method missed its check: for six elements, differences between mean shifts were 0.32 V off, where 0.25 was allowed and predicting no change gives 0.44. That supports a large change's direction, and not its size. The other quantities are unchecked. No measured shift was compared for Ga. No measured shift was compared for Sm.", "limits": "There is no silicon channel, gate metal or fixed charge, and the layer was put at the interface by hand. The potentials have no explicit long-range electrostatics. PET-MAD's energies favour large dipoles more than r²SCAN's do, so it probably exaggerates differences between layers. The slab's free faces can set its gap. The melt's height is fixed by an assumed volume for each oxide, which the added thickness mostly repeats.", "note": "This is one small glass. Its step scatters from glass to glass by 0.6 to 1.2 V, depending on the layer, so only the mean of many is a prediction. A state's shares are as our DFT code divides it among the atoms, and another division would give other shares.", "caution": "Some of these results are doubtful; see the notes after them.", "zero_of_the_shifts": "The blank only adds HfO₂ to HfO₂, which should shift nothing, yet its vacuum step lies 0.26 ± 0.05 V from that of the stack with no layer, for an unknown cause. So the zero of these shifts is unsure by about that much, and those from the blank were mostly more negative than the measured ones.", "threshold_shift_of_all_cells_V": {"mean": -0.354, "standard_error": 0.072, "cells": 126, "mean_from_the_stack_with_no_layer": -0.102}, "r2SCAN": {"vacuum_step_hafnia_less_silica_eV": -1.333, "slab_gap_eV": 4.294, "highest_filled_state_shares": {"Si": 0.03, "O": 0.95, "Hf": 0.0, "Sm": 0.02, "Ga": 0.0}, "lowest_empty_state_shares": {"Si": 0.01, "O": 0.51, "Hf": 0.4, "Sm": 0.05, "Ga": 0.03}, "threshold_shift_V": 0.067, "largest_force_left_eV_per_angstrom": 0.093, "dopants": {"Ga": {"effective_coordination_number": 4.92, "oxygen_bond_angstrom": 1.933, "share_of_its_oxygens_on_Si": 0.4, "share_of_its_oxygens_on_Hf": 0.7}, "Sm": {"effective_coordination_number": 5.87, "oxygen_bond_angstrom": 2.361, "share_of_its_oxygens_on_Si": 0.5, "share_of_its_oxygens_on_Hf": 0.54}}, "Si_O_Si_bridges": 41, "oxygens_on_one_Si": 14, "O_O_bonds": 0}, "structure_from_the_learned_potentials": {"cell_angstrom": [10.5, 10.5, 29.0], "elements": "Si O Si O O O O O O Si O O Si O O O Si O O O Si O O O Si O O O O O Si O Si Si Si Si Si Si O O O O O Si Si O O O Si O O Si O Si Si O O Si O Si O O O O Si O O O O O Si O O O O Hf O O O O Hf O O Hf O Hf Hf O O O O O Hf O Hf O Hf O Hf Hf Hf O Hf O Hf O Hf O Hf O O Hf O O Hf O Hf O O O O O O Hf Hf Hf Hf O O O O Hf O O O O O O O O O Hf O O O Sm O Sm Ga O O Sm O O O O Sm Sm O O Ga O Sm O", "tags": "11010110011110111000000011111010111100011100100100101001100110111001000112222112122212121111211211121212221122211211221112111221122222221111221211111111111111111111", "positions_angstrom": [[10.237, 4.042, 13.641], [9.936, 5.978, 16.133], [9.562, 9.841, 6.584], [0.681, 6.291, 10.99], [8.583, 8.67, 5.976], [0.671, 3.863, 12.285], [1.64, 1.61, 12.373], [3.155, 3.699, 8.14], [9.185, 4.072, 5.88], [3.71, 6.235, 13.627], [3.179, 10.319, 10.568], [9.701, 0.34, 11.358], [7.61, 8.336, 9.807], [2.905, 9.26, 7.872], [3.932, 7.982, 9.937], [5.42, 3.232, 9.709], [2.81, 9.101, 9.521], [1.441, 1.63, 7.575], [7.373, 2.01, 6.059], [2.531, 6.176, 7.59], [7.741, 3.559, 6.511], [5.068, 5.57, 7.869], [2.299, 7.861, 5.649], [6.284, 1.317, 8.331], [3.678, 10.23, 12.177], [1.301, 2.863, 9.875], [9.151, 7.856, 10.094], [2.53, 9.452, 13.047], [7.486, 0.49, 12.717], [8.574, 0.166, 7.601], [9.952, 7.58, 16.397], [7.752, 3.458, 8.166], [4.955, 7.761, 11.186], [6.811, 2.561, 9.226], [4.598, 4.063, 10.85], [8.122, 0.565, 11.202], [7.122, 0.737, 7.074], [2.515, 6.272, 5.972], [0.587, 4.054, 7.595], [5.788, 10.209, 17.746], [5.729, 4.32, 11.93], [3.808, 5.27, 10.028], [2.121, 0.061, 5.671], [1.067, 1.28, 6.006], [0.664, 6.499, 12.63], [4.037, 5.784, 5.495], [10.129, 0.573, 5.672], [1.266, 8.654, 9.887], [3.575, 5.255, 8.424], [0.416, 9.106, 7.096], [8.752, 3.359, 13.682], [7.108, 8.424, 6.675], [10.033, 5.682, 13.452], [5.492, 5.781, 6.309], [1.964, 9.177, 6.546], [7.46, 9.865, 10.28], [4.981, 9.133, 12.133], [1.657, 3.068, 8.311], [7.347, 8.009, 8.235], [1.679, 2.909, 11.427], [6.481, 7.5, 10.672], [6.373, 9.893, 6.516], [2.076, 6.4, 13.395], [3.254, 3.387, 11.61], [0.143, 7.817, 10.68], [0.985, 2.749, 5.297], [1.237, 5.369, 5.424], [7.706, 1.982, 10.455], [6.233, 7.219, 6.043], [6.572, 4.59, 5.983], [0.334, 4.105, 5.994], [0.742, 8.446, 16.113], [9.71, 4.672, 18.435], [2.373, 8.351, 21.882], [0.61, 3.418, 23.698], [4.122, 7.237, 22.169], [5.868, 5.831, 21.683], [7.793, 1.813, 19.954], [4.634, 10.105, 15.336], [7.626, 0.611, 23.634], [6.013, 0.741, 19.482], [4.118, 3.422, 23.696], [0.617, 0.609, 23.64], [4.116, 1.986, 22.171], [4.332, 7.062, 19.954], [0.622, 7.234, 22.176], [8.091, 3.264, 18.19], [7.614, 3.42, 23.693], [2.034, 1.274, 17.877], [7.707, 9.86, 19.271], [0.564, 6.823, 20.005], [3.99, 2.486, 16.265], [9.364, 4.57, 23.271], [3.198, 7.792, 17.515], [5.805, 5.478, 19.676], [2.36, 0.574, 21.686], [9.66, 0.186, 19.673], [4.141, 7.465, 14.609], [5.596, 1.178, 16.149], [2.364, 4.569, 23.271], [0.306, 1.118, 16.317], [5.866, 3.102, 21.876], [2.347, 0.239, 19.63], [4.115, 5.861, 23.637], [0.612, 1.984, 22.169], [4.128, 8.67, 23.697], [7.815, 9.488, 17.226], [4.139, 9.747, 19.534], [5.867, 4.571, 23.265], [7.622, 8.67, 23.695], [5.873, 8.354, 21.874], [4.877, 8.26, 18.273], [9.592, 0.069, 17.559], [9.365, 5.83, 21.69], [3.281, 2.945, 18.066], [4.118, 4.488, 19.125], [9.375, 9.822, 23.266], [9.376, 8.352, 21.882], [6.434, 2.336, 14.729], [9.727, 0.856, 14.646], [6.285, 2.136, 17.922], [0.627, 8.667, 23.703], [7.326, 0.115, 15.612], [7.428, 6.384, 16.438], [9.217, 6.181, 19.592], [7.617, 1.986, 22.164], [5.875, 9.819, 23.266], [7.48, 7.034, 20.125], [4.044, 1.817, 19.789], [5.87, 0.577, 21.683], [7.613, 5.863, 23.643], [7.622, 7.237, 22.17], [4.119, 0.611, 23.639], [2.363, 3.098, 21.885], [9.371, 0.577, 21.679], [2.358, 5.826, 21.687], [0.559, 1.619, 20.077], [6.321, 8.204, 16.587], [1.877, 4.364, 17.674], [5.964, 6.377, 17.947], [0.616, 5.859, 23.648], [2.374, 9.82, 23.271], [1.834, 0.676, 15.087], [9.364, 3.104, 21.877], [0.692, 3.646, 14.942], [2.736, 9.009, 15.35], [4.462, 6.624, 12.215], [2.452, 6.152, 19.122], [8.037, 1.487, 14.163], [7.534, 4.508, 19.627], [9.782, 2.694, 17.01], [6.492, 4.354, 13.847], [4.2, 1.05, 12.9], [0.136, 8.11, 12.369], [4.094, 4.742, 14.125], [0.761, 9.556, 19.623], [3.063, 2.443, 14.058], [0.467, 10.411, 13.016], [8.637, 8.186, 15.623], [7.442, 4.408, 16.682], [0.211, 4.366, 16.771], [6.774, 6.397, 14.608], [6.071, 8.698, 14.412], [9.062, 7.574, 17.89]]}, "structure_after_r2SCAN": {"cell_angstrom": [10.5, 10.5, 29.0], "elements": "Si O Si O O O O O O Si O O Si O O O Si O O O Si O O O Si O O O O O Si O Si Si Si Si Si Si O O O O O Si Si O O O Si O O Si O Si Si O O Si O Si O O O O Si O O O O O Si O O O O Hf O O O O Hf O O Hf O Hf Hf O O O O O Hf O Hf O Hf O Hf Hf Hf O Hf O Hf O Hf O Hf O O Hf O O Hf O Hf O O O O O O Hf Hf Hf Hf O O O O Hf O O O O O O O O O Hf O O O Sm O Sm Ga O O Sm O O O O Sm Sm O O Ga O Sm O", "tags": "11010110011110111000000011111010111100011100100100101001100110111001000112222112122212121111211211121212221122211211221112111221122222221111221211111111111111111111", "positions_angstrom": [[10.263, 4.257, 13.572], [9.866, 6.58, 15.86], [9.562, 9.841, 6.584], [0.825, 6.408, 10.981], [8.583, 8.67, 5.976], [0.744, 3.889, 12.329], [1.858, 1.652, 12.23], [3.155, 3.699, 8.14], [9.185, 4.072, 5.88], [3.822, 6.61, 13.644], [3.269, 10.437, 10.359], [9.763, 0.478, 11.258], [7.678, 8.354, 9.784], [2.905, 9.26, 7.872], [3.989, 8.032, 9.878], [5.402, 3.266, 9.676], [2.861, 9.14, 9.477], [1.441, 1.63, 7.575], [7.373, 2.01, 6.059], [2.531, 6.176, 7.59], [7.741, 3.559, 6.511], [5.068, 5.57, 7.869], [2.299, 7.861, 5.649], [6.284, 1.317, 8.331], [3.822, 10.41, 11.919], [1.31, 2.963, 9.879], [9.224, 7.879, 10.04], [2.71, 9.74, 12.905], [7.61, 0.58, 12.721], [8.574, 0.166, 7.601], [9.959, 8.194, 15.997], [7.752, 3.458, 8.166], [5.038, 7.862, 11.107], [6.789, 2.582, 9.21], [4.644, 4.176, 10.799], [8.182, 0.627, 11.148], [7.122, 0.737, 7.074], [2.515, 6.272, 5.972], [0.587, 4.054, 7.595], [5.965, 10.934, 17.612], [5.794, 4.498, 11.819], [3.811, 5.358, 10.007], [2.121, 0.061, 5.671], [1.067, 1.28, 6.006], [0.8, 6.705, 12.606], [4.037, 5.784, 5.495], [10.129, 0.573, 5.672], [1.315, 8.752, 9.853], [3.575, 5.255, 8.424], [0.416, 9.106, 7.096], [8.742, 3.686, 13.516], [7.108, 8.424, 6.675], [10.137, 5.874, 13.346], [5.492, 5.781, 6.309], [1.964, 9.177, 6.546], [7.539, 9.878, 10.292], [5.105, 9.288, 11.923], [1.657, 3.068, 8.311], [7.347, 8.009, 8.235], [1.755, 3.003, 11.411], [6.562, 7.514, 10.647], [6.373, 9.893, 6.516], [2.173, 6.657, 13.419], [3.307, 3.562, 11.6], [0.214, 7.896, 10.628], [0.985, 2.749, 5.297], [1.237, 5.369, 5.424], [7.678, 2.02, 10.447], [6.233, 7.219, 6.043], [6.572, 4.59, 5.983], [0.334, 4.105, 5.994], [0.798, 8.922, 15.614], [9.759, 5.541, 18.251], [2.474, 9.294, 21.648], [0.711, 4.361, 23.463], [4.223, 8.181, 21.935], [5.968, 6.774, 21.449], [7.874, 2.742, 19.772], [4.748, 10.92, 15.129], [7.727, 1.554, 23.4], [6.139, 1.553, 19.305], [4.219, 4.365, 23.461], [0.717, 1.552, 23.406], [4.216, 2.93, 21.936], [4.443, 7.895, 19.756], [0.723, 8.178, 21.941], [8.118, 4.094, 18.063], [7.714, 4.364, 23.459], [2.126, 2.068, 17.686], [7.932, 10.811, 19.067], [0.593, 7.753, 19.776], [4.145, 3.128, 16.164], [9.465, 5.513, 23.036], [3.323, 8.63, 17.388], [5.819, 6.275, 19.486], [2.461, 1.517, 21.451], [9.852, 1.236, 19.377], [4.266, 7.903, 14.513], [5.751, 1.876, 16.077], [2.465, 5.513, 23.036], [0.435, 1.928, 16.037], [5.966, 4.045, 21.641], [2.512, 1.085, 19.44], [4.215, 6.804, 23.402], [0.713, 2.927, 21.934], [4.229, 9.613, 23.463], [8.038, 10.209, 17.105], [4.292, 10.575, 19.353], [5.968, 5.514, 23.03], [7.722, 9.613, 23.461], [5.973, 9.297, 21.64], [5.045, 9.041, 18.106], [9.851, 0.712, 17.278], [9.466, 6.773, 21.456], [3.349, 3.728, 17.849], [4.17, 5.267, 18.958], [9.476, 10.766, 23.032], [9.476, 9.295, 21.648], [6.343, 2.771, 14.379], [9.844, 1.444, 14.451], [6.362, 2.929, 17.79], [0.727, 9.61, 23.468], [7.52, 0.876, 15.544], [7.453, 7.079, 16.232], [9.26, 7.078, 19.375], [7.718, 2.929, 21.93], [5.976, 10.763, 23.031], [7.551, 8.001, 19.846], [4.13, 2.651, 19.585], [5.97, 1.521, 21.449], [7.714, 6.806, 23.408], [7.722, 8.18, 21.936], [4.219, 1.554, 23.405], [2.464, 4.041, 21.651], [9.471, 1.52, 21.445], [2.459, 6.769, 21.453], [0.723, 2.621, 19.857], [6.482, 8.957, 16.439], [1.925, 5.117, 17.423], [5.956, 7.088, 17.715], [0.717, 6.802, 23.413], [2.474, 10.763, 23.037], [1.961, 1.201, 14.971], [9.465, 4.048, 21.643], [0.536, 3.962, 15.012], [2.92, 9.534, 15.257], [4.515, 6.797, 12.173], [2.479, 6.968, 18.899], [8.073, 1.919, 13.979], [7.608, 5.434, 19.441], [9.784, 3.325, 17.139], [6.597, 4.935, 13.746], [4.561, 1.208, 12.442], [0.204, 8.259, 12.293], [4.275, 5.155, 14.163], [0.86, 10.51, 19.503], [3.565, 2.552, 13.844], [0.514, 10.574, 13.02], [8.688, 8.885, 15.247], [7.443, 5.084, 16.422], [0.194, 5.032, 16.685], [6.88, 7.099, 14.4], [6.336, 9.435, 14.126], [9.152, 8.317, 17.539]]}, "notes_on_the_results": {"known_limit": "Where our DFT code holds a lanthanide's 4f shell in the core, it uses pslibrary's PAW files with an added f projector. That projector was set by agreement with VASP, so a repeat in VASP isn't wholly independent. "}, "run_times": ["melt and quench of 2 cells with the learned potential PET-MAD, 64 runs (164 atoms): 3,313 to 5,301 s each on 4 vCPUs (AMD EPYC, Intel Xeon).", "r²SCAN relaxation in our DFT code, 128 runs (164 atoms): 157 to 1,051 s each on 16 vCPUs (AMD EPYC, Intel Xeon).", "HSE06 single point in our DFT code, 4 runs (164 atoms): 526 to 1,251 s each on 16 vCPUs (AMD EPYC, Intel Xeon)."]}